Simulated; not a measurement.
{"material": "amorphous SiO₂/largely crystalline HfO₂ with an oxide layer of 75% Al and 25% Ti", "family": "dipole layers between amorphous silica and largely crystalline hafnia", "design": {"dopant": "Al", "codopant": "Ti", "share": 25}, "added_cations_1e14_per_cm2": {"Al": 5.44, "Ti": 1.81}, "method": "Learned potentials made this structure. NEP89 quenched the two films, and PET-MAD relaxed them, and then, with every mass set to 25 u, melted the middle of the stack at 5000 K, held it at 3200 K for 4.5 ps, cooled it to 1400 K in 9 ps and then to 100 K, and relaxed it. r²SCAN at 500 eV (PAW, Γ point, dipole correction) then relaxed it for up to 12 steps, towards 0.12 eV/Å. Atoms tagged 0 stayed where the potentials put them, and those tagged 2 moved as one body. The undoped stacks' and crystalline oxides' values were calculated beforehand in the DFT code, with the same PAW files. A threshold shift is the vacuum step of a blank, which is the same stack with a layer of HfO₂, less this stack's.", "check_against_measurements": "This method missed its check: for six elements, differences between mean shifts were 0.32 V off, where 0.25 was allowed and predicting no change gives 0.44. That supports a large change's direction, and not its size. The other quantities are unchecked. Measured with Al alone, in other stacks: +40 mV for each 10¹⁴/cm² (Suarez-Segovia et al., IEEE Electron Device Letters), and +0.12 V for 0.56 nm of its oxide (Zheng et al., IEEE Transactions on Electron Devices, 2022). Measured with Ti alone, in other stacks: about +0.25 V for 1 nm of its oxide (Maeng et al., Applied Physics Letters 96, 082905, 2010).", "limits": "There is no silicon channel, gate metal or fixed charge, and the layer was put at the interface by hand. The potentials have no explicit long-range electrostatics. PET-MAD's energies favour large dipoles more than r²SCAN's do, so it probably exaggerates differences between layers. The slab's free faces can set its gap. The melt's height is fixed by an assumed volume for each oxide, which the added thickness mostly repeats.", "note": "This is one small glass. Its step scatters from glass to glass by 0.6 to 1.2 V, depending on the layer, so only the mean of many is a prediction. A state's shares are as the DFT code divides it among the atoms, and another division would give other shares.", "zero_of_the_shifts": "The blank only adds HfO₂ to HfO₂, which should shift nothing, yet its vacuum step lies 0.26 ± 0.05 V from that of the stack with no layer, for an unknown cause. So the zero of these shifts is unsure by about that much, and those from the blank were mostly more negative than the measured ones.", "threshold_shift_of_all_cells_V": {"mean": 0.167, "standard_error": 0.069, "cells": 128, "mean_from_the_stack_with_no_layer": 0.431}, "r2SCAN": {"vacuum_step_hafnia_less_silica_eV": -3.09, "slab_gap_eV": 2.267, "highest_filled_state_shares": {"O": 0.94, "Si": 0.01, "Hf": 0.01, "Al": 0.03, "Ti": 0.0}, "lowest_empty_state_shares": {"O": 0.19, "Si": 0.0, "Hf": 0.05, "Al": 0.0, "Ti": 0.75}, "threshold_shift_V": 1.429, "largest_force_left_eV_per_angstrom": 0.058, "dopants": {"Al": {"effective_coordination_number": 4.0, "oxygen_bond_angstrom": 1.775, "share_of_its_oxygens_on_Si": 0.43, "share_of_its_oxygens_on_Hf": 0.38}, "Ti": {"effective_coordination_number": 3.99, "oxygen_bond_angstrom": 1.854, "share_of_its_oxygens_on_Si": 0.3, "share_of_its_oxygens_on_Hf": 0.5}}, "Si_O_Si_bridges": 43, "oxygens_on_one_Si": 10, "O_O_bonds": 0}, "structure_from_the_learned_potentials": {"cell_angstrom": [10.5, 10.5, 29.0], "elements": "O O O O O O Si O O O O Si O Si O O O O O O Si Si O O O Si O O Si Si O O Si O O O Si Si O O O Si O Si O Si O O O O O Si Si Si O O Si Si O Si O Si O Si O O O Si O O O Si O Hf Hf O O Hf O Hf Hf O O Hf O O Hf O O O O O Hf Hf Hf O O O O O O Hf O Hf O O O Hf O Hf O Hf Hf Hf O O Hf O O O O O O Hf O O O O O O O O Hf O O O Hf Hf O O Hf Hf O O O Al O Ti O O Al O O O Al O O O Ti Al O Al O O Al", "tags": "011100101001001010101011100101000010110010110100011001110010010011011101122211221122222221111111222122221222111221111121211112221121122121222111111111111111111111111", "positions_angstrom": [[5.513, 0.102, 5.731], [9.304, 0.938, 9.969], [0.379, 5.503, 13.471], [6.604, 7.19, 10.379], [1.048, 9.253, 6.495], [4.401, 6.578, 8.62], [4.333, 3.684, 9.861], [0.268, 1.223, 5.69], [7.346, 2.519, 11.178], [9.171, 1.807, 7.676], [7.974, 6.078, 5.562], [5.968, 2.624, 12.009], [6.774, 4.021, 6.54], [9.333, 6.546, 8.304], [8.168, 0.304, 12.219], [2.059, 8.61, 8.809], [8.999, 8.524, 10.989], [5.366, 3.629, 8.622], [9.149, 6.337, 9.866], [2.837, 3.448, 9.182], [5.242, 7.602, 9.579], [8.251, 4.642, 6.341], [4.502, 5.024, 10.824], [8.252, 6.327, 12.318], [3.49, 0.628, 15.449], [6.03, 10.327, 8.746], [4.247, 4.987, 6.578], [6.611, 0.282, 10.158], [10.263, 1.562, 8.829], [2.502, 8.628, 10.382], [8.074, 7.434, 7.749], [4.642, 2.486, 6.323], [9.298, 1.867, 6.056], [9.106, 3.44, 5.619], [0.288, 10.288, 11.855], [2.879, 0.58, 6.23], [7.943, 0.989, 10.835], [1.544, 4.633, 12.869], [4.71, 0.629, 8.205], [7.489, 8.835, 5.635], [5.615, 4.021, 12.923], [4.408, 0.924, 6.615], [3.081, 5.214, 13.06], [1.725, 0.496, 11.89], [7.22, 0.104, 7.692], [4.556, 5.291, 12.444], [5.75, 8.758, 8.508], [9.016, 5.047, 7.73], [2.831, 7.26, 6.674], [1.75, 1.932, 11.185], [1.23, 7.985, 11.178], [1.318, 0.357, 6.611], [1.547, 7.996, 7.401], [1.57, 3.236, 10.246], [1.505, 3.184, 13.603], [1.417, 4.482, 11.24], [7.268, 7.373, 6.316], [4.265, 6.544, 6.998], [6.041, 1.71, 13.393], [5.257, 3.793, 7.009], [1.049, 0.831, 8.148], [5.27, 7.953, 13.931], [5.643, 7.14, 6.355], [7.098, 10.354, 6.08], [4.728, 2.514, 10.963], [4.02, 8.024, 10.58], [0.276, 7.023, 7.684], [10.378, 8.723, 11.864], [5.291, 6.588, 13.029], [0.275, 3.005, 9.341], [8.124, 0.929, 5.418], [8.169, 7.103, 10.931], [4.293, 2.05, 18.036], [0.425, 1.904, 23.151], [0.426, 7.159, 23.149], [5.678, 3.058, 23.573], [1.689, 2.543, 16.454], [5.723, 3.668, 17.649], [9.18, 8.309, 23.574], [9.177, 9.744, 22.045], [0.464, 0.664, 19.504], [9.188, 9.932, 19.962], [2.171, 8.307, 23.575], [7.425, 7.161, 23.154], [7.425, 0.655, 21.565], [3.925, 0.655, 21.562], [2.176, 4.494, 22.052], [5.676, 8.309, 23.582], [9.176, 5.867, 23.523], [7.472, 5.014, 17.75], [6.986, 2.586, 18.8], [0.385, 9.926, 17.973], [5.462, 8.406, 17.436], [2.021, 8.558, 17.723], [7.572, 0.836, 19.503], [9.056, 4.787, 19.909], [7.429, 3.381, 21.758], [3.926, 5.906, 21.567], [0.429, 5.898, 21.57], [0.39, 4.441, 18.034], [0.427, 3.372, 21.76], [3.925, 7.157, 23.154], [5.673, 0.617, 23.519], [2.175, 9.742, 22.044], [3.793, 9.913, 17.875], [0.426, 8.622, 21.751], [2.179, 5.865, 23.524], [5.677, 4.498, 22.048], [0.24, 7.366, 17.763], [3.792, 0.631, 19.476], [5.626, 7.389, 19.325], [5.675, 9.746, 22.05], [9.18, 4.496, 22.051], [7.334, 6.202, 19.474], [3.758, 7.338, 17.57], [8.075, 10.418, 17.809], [2.248, 3.475, 18.076], [5.721, 10.425, 19.823], [2.174, 3.054, 23.581], [7.474, 7.563, 17.529], [3.926, 3.38, 21.763], [2.151, 0.511, 13.477], [2.205, 4.716, 19.872], [3.866, 6.138, 19.344], [5.683, 4.818, 19.792], [9.175, 0.614, 23.518], [3.927, 8.629, 21.765], [0.425, 0.648, 21.566], [2.053, 1.933, 19.346], [9.455, 1.99, 19.399], [7.425, 5.908, 21.57], [5.801, 7.441, 15.522], [9.219, 8.689, 18.199], [9.176, 3.057, 23.578], [5.674, 5.867, 23.522], [2.108, 7.194, 19.491], [7.426, 1.911, 23.147], [0.392, 6.054, 19.4], [7.425, 8.629, 21.763], [2.174, 0.612, 23.516], [3.925, 1.907, 23.148], [9.024, 3.507, 18.147], [2.181, 9.941, 19.942], [3.894, 3.185, 14.908], [8.067, 0.203, 14.946], [2.746, 9.73, 14.641], [6.276, 9.051, 13.402], [2.437, 2.207, 14.812], [5.986, 2.085, 16.16], [6.138, 4.552, 15.708], [5.61, 3.115, 14.648], [8.539, 6.223, 15.051], [10.136, 8.13, 13.322], [3.915, 4.66, 17.848], [9.502, 6.525, 13.532], [9.082, 7.3, 19.66], [2.737, 10.115, 10.982], [3.798, 8.525, 14.043], [7.155, 6.135, 16.022], [7.157, 0.032, 13.548], [1.854, 8.914, 15.874], [4.667, 0.83, 16.667], [5.95, 10.15, 16.632], [8.597, 2.402, 16.662], [7.58, 0.939, 16.353]]}, "structure_after_r2SCAN": {"cell_angstrom": [10.5, 10.5, 29.0], "elements": "O O O O O O Si O O O O Si O Si O O O O O O Si Si O O O Si O O Si Si O O Si O O O Si Si O O O Si O Si O Si O O O O O Si Si Si O O Si Si O Si O Si O Si O O O Si O O O Si O Hf Hf O O Hf O Hf Hf O O Hf O O Hf O O O O O Hf Hf Hf O O O O O O Hf O Hf O O O Hf O Hf O Hf Hf Hf O O Hf O O O O O O Hf O O O O O O O O Hf O O O Hf Hf O O Hf Hf O O O Al O Ti O O Al O O O Al O O O Ti Al O Al O O Al", "tags": "011100101001001010101011100101000010110010110100011001110010010011011101122211221122222221111111222122221222111221111121211112221121122121222111111111111111111111111", "positions_angstrom": [[5.513, 0.102, 5.731], [9.319, 0.909, 9.964], [0.416, 5.506, 13.494], [6.608, 7.181, 10.384], [1.048, 9.253, 6.495], [4.401, 6.578, 8.62], [4.333, 3.657, 9.849], [0.268, 1.223, 5.69], [7.364, 2.508, 11.16], [9.171, 1.807, 7.676], [7.974, 6.078, 5.562], [5.98, 2.585, 11.978], [6.774, 4.021, 6.54], [9.333, 6.546, 8.304], [8.194, 0.303, 12.213], [2.059, 8.61, 8.809], [9.008, 8.52, 11.002], [5.366, 3.629, 8.622], [9.157, 6.339, 9.87], [2.837, 3.448, 9.182], [5.248, 7.6, 9.574], [8.251, 4.642, 6.341], [4.502, 4.993, 10.82], [8.269, 6.319, 12.318], [3.454, 0.577, 15.459], [6.03, 10.327, 8.746], [4.247, 4.987, 6.578], [6.616, 0.263, 10.167], [10.263, 1.562, 8.829], [2.51, 8.611, 10.371], [8.074, 7.434, 7.749], [4.642, 2.486, 6.323], [9.298, 1.867, 6.056], [9.106, 3.44, 5.619], [0.305, 10.286, 11.862], [2.879, 0.58, 6.23], [7.957, 0.972, 10.82], [1.562, 4.622, 12.867], [4.71, 0.629, 8.205], [7.489, 8.835, 5.635], [5.622, 3.975, 12.906], [4.408, 0.924, 6.615], [3.105, 5.174, 13.077], [1.743, 0.49, 11.853], [7.22, 0.104, 7.692], [4.567, 5.249, 12.428], [5.75, 8.758, 8.508], [9.016, 5.047, 7.73], [2.831, 7.26, 6.674], [1.771, 1.933, 11.173], [1.245, 7.984, 11.195], [1.318, 0.357, 6.611], [1.547, 7.996, 7.401], [1.574, 3.236, 10.237], [1.505, 3.168, 13.595], [1.427, 4.478, 11.244], [7.268, 7.373, 6.316], [4.265, 6.544, 6.998], [6.053, 1.663, 13.363], [5.257, 3.793, 7.009], [1.049, 0.831, 8.148], [5.303, 7.91, 13.899], [5.643, 7.14, 6.355], [7.098, 10.354, 6.08], [4.73, 2.481, 10.949], [4.025, 8.007, 10.588], [0.276, 7.023, 7.684], [10.392, 8.72, 11.866], [5.306, 6.544, 13.013], [0.264, 3.004, 9.359], [8.124, 0.929, 5.418], [8.174, 7.1, 10.926], [4.298, 1.983, 18.016], [0.393, 1.918, 23.138], [0.394, 7.173, 23.136], [5.646, 3.071, 23.56], [1.687, 2.526, 16.428], [5.704, 3.604, 17.596], [9.147, 8.322, 23.561], [9.144, 9.758, 22.032], [0.437, 0.624, 19.486], [9.159, 9.909, 19.946], [2.138, 8.32, 23.562], [7.393, 7.174, 23.141], [7.393, 0.668, 21.552], [3.893, 0.668, 21.549], [2.144, 4.507, 22.039], [5.644, 8.322, 23.569], [9.144, 5.88, 23.51], [7.447, 4.971, 17.735], [6.962, 2.56, 18.786], [0.372, 9.877, 17.961], [5.432, 8.334, 17.38], [1.982, 8.492, 17.639], [7.543, 0.81, 19.482], [9.023, 4.773, 19.895], [7.397, 3.395, 21.745], [3.894, 5.92, 21.554], [0.397, 5.911, 21.557], [0.364, 4.407, 18.031], [0.395, 3.385, 21.747], [3.893, 7.17, 23.141], [5.641, 0.63, 23.506], [2.142, 9.755, 22.031], [3.746, 9.846, 17.867], [0.394, 8.635, 21.738], [2.146, 5.878, 23.511], [5.645, 4.511, 22.035], [0.199, 7.315, 17.729], [3.757, 0.579, 19.444], [5.592, 7.36, 19.28], [5.643, 9.759, 22.037], [9.147, 4.509, 22.038], [7.306, 6.172, 19.451], [3.721, 7.273, 17.523], [8.05, 10.396, 17.793], [2.218, 3.451, 18.044], [5.692, 10.403, 19.824], [2.142, 3.067, 23.567], [7.453, 7.515, 17.513], [3.894, 3.393, 21.75], [2.199, 0.504, 13.435], [2.182, 4.697, 19.862], [3.84, 6.107, 19.314], [5.661, 4.815, 19.807], [9.142, 0.628, 23.505], [3.894, 8.642, 21.752], [0.393, 0.661, 21.553], [2.018, 1.89, 19.278], [9.431, 1.955, 19.366], [7.392, 5.921, 21.557], [5.816, 7.376, 15.487], [9.19, 8.652, 18.17], [9.144, 3.07, 23.564], [5.642, 5.88, 23.509], [2.078, 7.165, 19.456], [7.394, 1.924, 23.134], [0.365, 6.03, 19.377], [7.393, 8.642, 21.75], [2.142, 0.626, 23.503], [3.893, 1.92, 23.135], [8.996, 3.472, 18.129], [2.142, 9.931, 19.954], [3.91, 3.124, 14.898], [8.059, 0.136, 14.944], [2.748, 9.706, 14.586], [6.335, 8.986, 13.379], [2.435, 2.174, 14.782], [5.977, 2.015, 16.131], [6.166, 4.474, 15.673], [5.62, 3.048, 14.603], [8.571, 6.187, 15.051], [10.147, 8.133, 13.332], [3.913, 4.6, 17.841], [9.528, 6.519, 13.514], [9.055, 7.286, 19.646], [2.748, 10.107, 10.952], [3.85, 8.518, 14.05], [7.169, 6.071, 15.993], [7.188, -0.018, 13.522], [1.838, 8.875, 15.805], [4.649, 0.773, 16.65], [5.919, 10.086, 16.633], [8.57, 2.377, 16.648], [7.569, 0.904, 16.328]]}, "run_times": ["melt and quench of 2 cells with the learned potential PET-MAD, 64 runs (165 atoms): 2,324 to 6,083 s each on 4 vCPUs (AMD EPYC, Intel Xeon).", "r²SCAN relaxation, 128 runs (165 atoms): 109 to 715 s each on 16 vCPUs (AMD EPYC, Intel Xeon).", "HSE06 single point, 4 runs (165 atoms): 461 to 932 s each on 16 vCPUs (AMD EPYC, Intel Xeon)."]}